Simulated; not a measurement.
{"formula": "Tl3CeCl7", "space_group": "Cm", "property": "spin–orbit splittings at the band edges", "method": {"name": "r²SCAN with spin–orbit coupling", "program": "dft", "known_error": "In our tests on 11 semiconductors with no atom heavier than tellurium, r²SCAN's split-off energies were typically 5% under the measured ones (in Carrier and Wei, arXiv:cond-mat/0403409), while its gaps are usually too narrow, and its spin splittings have had only one test against measurement (Sakano et al., arXiv:1205.3005)."}, "notes": ["The bands, and so the gap, were made self-consistent with spin–orbit coupling, with no atom moved.", "Coordinates of k are in the reciprocal axes of the conventional cell.", "The remaining notes are on the crystal's structure and ground state.", "Without spin–orbit coupling, the gap in r²SCAN+rVV10 of a halide of Tl or Pb is typically about 10% too narrow.", "With spin–orbit coupling a gap in r²SCAN+rVV10 is usually too narrow, so it needn't be nearer the real one than the gap without."], "caution": "The crystal's structure or ground state is in some doubt; see the notes after the results.", "structure": {"cell": {"a": 8.968, "b": 10.507, "c": 7.331, "beta": 110.27}, "sites": [["Tl", "2a", 0, 0, 0], ["Tl", "4b", 0.0765, 0.245, 0.4477], ["Ce", "2a", 0.4957, 0, 0.9163], ["Cl", "2a", 0.1724, 0, 0.7064], ["Cl", "2a", 0.3845, 0, 0.2073], ["Cl", "2a", 0.6645, 0, 0.6769], ["Cl", "4b", 0.2256, 0.3414, 0.1409], ["Cl", "4b", 0.419, 0.2365, 0.7569]], "relaxed_in": "r²SCAN+rVV10", "starting_structure": "a calculated one from the Alexandria database"}, "values": {"r²SCAN_gap_without_the_coupling_eV": 1.03, "r²SCAN_gap_with_the_coupling_eV": 0.91, "valence_top_at": "zone-boundary point k = (0.5, 0.5, 0)", "conduction_bottom_at": "near k = (0.5, 0, −0.5)", "valence_spin_splitting_meV": 0, "valence_spin_splitting_coefficient_α_eV_Å": "under 0.05", "conduction_spin_splitting_meV": 8}, "ground_state": {"method": "r²SCAN+rVV10", "program": "dft", "energy_above_hull_meV_per_atom": 34, "magnetic_order": "none"}, "notes_on_the_results": {"notes": ["Without the coupling, the conduction edge at Γ has three levels within 124 meV. With it, the second pair of levels there lies 97 meV higher than the first, and the third 155 meV higher. The closest fit to one threefold level has a split-off energy of 81 meV. That doesn't count as a value, since they may be unrelated f levels of Ce.", "Without the coupling, the valence edge isn't a threefold level that lies clear of the other bands, so it gets no split-off energy.", "Spins at the valence edge: the band's two branches lie within 1 meV of each other. Near the zone-boundary point k = (0.5, 0.5, 0) they have no splitting that is linear in k, or one with a coefficient under 0.05 eV Å. The fit gives about 0.043, which is too small to be resolved here.", "Spins at the conduction edge: the band's two branches lie 7.7 meV apart. The edge is a valley away from the k-points at which time reversal makes them meet, so it has no linear coefficient. Of such points the band comes nearest to the edge at the zone-boundary point k = (0.5, 0.5, −0.5), 6.6 meV higher, near which its branches part by 2αk, with α of 0.06 eV Å roughly along [1 1 3] and next to nothing across it.", "The remaining notes are on the crystal's structure and ground state.", "The crystal's relaxation moved far from the starting structure."]}, "run_times": {"this_property": ["r²SCAN single point, 2 runs (11 atoms): 7 s (36 k-points) and 19 s (128 k-points) on 4 vCPUs (AMD EPYC).", "r²SCAN single point with band energies (11 atoms, 36 k-points, bands at 73 k-points): 12 s on 16 vCPUs (Intel Xeon).", "r²SCAN single point with band energies (11 atoms, 36 k-points, bands at 13 k-points): 9 s on 4 vCPUs (AMD EPYC).", "r²SCAN+SOC single point with band energies (11 atoms, 36 k-points, with a search for the band edges over many further k-points): 47 s on 16 vCPUs (Intel Xeon).", "Together these used 18 vCPU-minutes."]}}